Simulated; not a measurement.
{"formula": "Sc4IrPt2", "space_group": "R-3m", "property": "electric field gradients and quadrupole couplings", "method": {"name": "r²SCAN", "program": "dft", "known_error": "In our tests on 74 crystals, 83 quadrupole couplings of various elements lay typically 10% from the measured ones, and within 25% four times in five, though small ones can be far off."}, "notes": ["Spin–orbit coupling is left out, which can move the gradients at and beside Ir and Pt. In our tests it moved some heavy elements' by next to nothing, and Bi's in Bi₂Se₃ by over half."], "caution": "Some of these results are doubtful; see the notes after them.", "values": {"sites": null}, "structure": {"cell": {"a": 4.562, "c": 22.37}, "sites": [["Sc", "6c", 0, 0, 0.1257], ["Sc", "6c", 0, 0, 0.3764], ["Ir", "3a", 0, 0, 0], ["Pt", "6c", 0, 0, 0.2505]], "relaxed_in": "r²SCAN", "starting_structure": "a calculated one from the Alexandria database"}, "ground_state": {"method": "r²SCAN", "program": "dft", "energy_above_hull_meV_per_atom": 0, "magnetic_order": "none"}, "notes_on_the_results": {"notes": ["The gradients are for atoms at rest. Vzz is the tensor's principal value of largest size, in 10²¹ V/m², and η its asymmetry. C_Q is the size of eQVzz/h, for ¹⁹¹Ir, which has spin 3/2 and Q = +816 mb (Stone, IAEA, INDC(NDS)-0833, 2021). A site's number counts its element's sites in the structure's order. None is given as a value, since a gradient at Ir didn't settle.", "The gradient at Ir didn't settle, since its Vzz of about +0.40 changes by 0.17 on a coarser mesh of k-points.", "Vzz at other sites: Sc1 −3.69, Sc2 +3.47, Pt −4.80.", "At another element's site that isn't called unsure, a coarser mesh of k-points may change the gradient by up to a quarter, or by 0.04 × 10²¹ V/m² where it is small."]}, "run_times": {"this_property": ["r²SCAN single point with electric field gradients (7 atoms, 2,916 k-points, 800 eV cutoff): 28 s on 16 vCPUs (AMD EPYC).", "r²SCAN single point with electric field gradients (7 atoms, 1,372 k-points, 800 eV cutoff): 48 s on 4 vCPUs (AMD EPYC).", "Together these used 11 vCPU-minutes."]}}